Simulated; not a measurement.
{"formula": "SrFeZnGa2", "space_group": "P4/mmm", "property": "relaxed structure and formation energy", "method": {"name": "r²SCAN", "program": "dft", "known_error": "On magnetic metals in our tests, it missed measured formation enthalpies by 0.08 eV per atom and volumes by 2% on average. Its competing phases and elements may have used any of our builds. Put on one zero, their energies agreed within 0.13 meV per atom in nine of ten, but about one magnetic run in fifty ended in another state."}, "notes": ["A learned potential took the relaxation's first steps, and DFT finished it. No distortion of lower symmetry was looked for, except any that an order of spins or orbitals brings, so the crystal may be unstable against one.", "The hull is built from a list of measured and predicted phases of these elements, in the same method. Most of those were relaxed by a learned potential and then loosely by DFT, which in a few left the potential's cell as it was.", "In our tests the cohesive energies of 22 transition metals missed by 0.4 eV per atom on average, and a compound carries its elements' errors in proportion.", "The states at the Fermi level are averaged over about 0.1 eV.", "Our list of phases has no other structure of this formula, so none was compared.", "r²SCAN puts the magnetic metals Cr, Fe and Co too low in energy beside many of their compounds, so one that has been made can seem unstable, most of all where that element is among its competing phases. In our tests, the formation energies of CoSb, Co₂P, Zr₂Co, HfCo₂, FeGe, FeSi and Cr₃Si lay about 0.1 to 0.2 eV per atom above measured ones, but those of Pt's alloys with Cr or Fe (CrPt₃, FePt, FePt₃ and Fe₃Pt) lay about as far below.", "r²SCAN can give a metal moments that are too large, or that the real one lacks, and can choose the wrong order."], "values": {"formation_energy_eV_per_atom": -0.251, "energy_above_hull_meV_per_atom": 146, "cohesive_energy_eV_per_atom": 2.97, "band_gap_eV": 0.0, "states_at_fermi_level_per_eV_per_atom": 0.12, "unenhanced_sommerfeld_coefficient_mJ_per_K2_per_mol_of_atoms": 0.29, "density_g_per_cm3": 5.66, "volume_Å3_per_atom": 20.42, "magnetic_order": "antiferromagnetic", "kind_of_order_is_decided_in_this_method": true, "net_moment_μB_per_formula_unit": 0.0, "dimensions_of_bonding": 3, "is_polar": false, "nearest_neighbours_Å": {"Fe–Ga": 2.32, "Fe–Zn": 2.38, "Sr–Zn": 3.27}, "neighbours": {"Sr": "4 Zn at 3.27 Å and 8 Ga at 3.32 Å [cuboctahedron]", "Fe": "4 Ga at 2.32 Å and 2 Zn at 2.38 Å", "Zn": "2 Fe at 2.38 Å (180° apart) and 4 Sr at 3.27 Å", "Ga": "2 Fe at 2.32 Å (180° apart), 4 Ga at 3.27 Å, 4 Sr at 3.32 Å and 4 Zn at 3.32 Å"}, "lowest_mixture_of_other_formulas": [{"formula": "SrGa2", "space_group": "P6/mmm", "share_of_atoms": 0.553, "formation_energy_eV_per_atom": -0.602, "structure_is_from": "the Materials Project"}, {"formula": "Sr4Zn51", "space_group": "R-3", "share_of_atoms": 0.216, "formation_energy_eV_per_atom": -0.219, "structure_is_from": "the Materials Project"}, {"formula": "Fe5Ga", "space_group": "C2/m", "share_of_atoms": 0.188, "formation_energy_eV_per_atom": -0.09, "structure_is_by_analogy": true}, {"formula": "Fe", "share_of_atoms": 0.043}], "energy_above_that_mixture_meV_per_atom": 146}, "structure": {"cell": {"a": 4.631, "c": 4.762}, "sites": [["Sr", "1a", 0, 0, 0], ["Fe", "1d", 0.5, 0.5, 0.5], ["Zn", "1c", 0.5, 0.5, 0], ["Ga", "2e", 0, 0.5, 0.5]], "relaxed_in": "r²SCAN", "before_relaxation": {"source": "a calculated one from the Alexandria database", "space_group": "P4/mmm", "cell": {"a": 4.621, "c": 4.769}, "sites": [["Sr", "1a", 0, 0, 0], ["Fe", "1d", 0.5, 0.5, 0.5], ["Zn", "1c", 0.5, 0.5, 0], ["Ga", "2e", 0, 0.5, 0.5]]}}, "notes_on_the_results": {"notes": ["The formation energy is relative to fcc Sr (ferromagnetic in r²SCAN, unlike the real metal; the moments lower that metal by about 8 meV per Sr atom), ferromagnetic bcc Fe, hcp Zn and α-Ga.", "It has no gap, as the valence and conduction bands overlap, by at least 0.25 eV."]}, "run_times": {"relaxation_and_ground_state": ["The learned potential PET-OMat, first guess at the structure, which DFT may not use (5 atoms): 12 s on 4 vCPUs (AMD EPYC).", "r²SCAN single point, 15 runs: from 4 s (5 atoms, 432 k-points, light settings) to 20 s (5 atoms, 864 k-points, spin-polarised) on 4 vCPUs (AMD EPYC), summing to 2.9 min.", "r²SCAN single point (10 atoms, 432 k-points, spin-polarised): 9 s on 16 vCPUs (AMD EPYC).", "r²SCAN relaxation, 2 runs (5 atoms, 360 k-points, spin-polarised, 5 steps): 16 to 26 s each on 4 vCPUs (AMD EPYC).", "r²SCAN relaxation (10 atoms, 200 k-points, spin-polarised, 3 steps): 8 s on 16 vCPUs (AMD EPYC).", "r²SCAN single point with band energies, 4 runs (10 atoms, 432 k-points, spin-polarised): from 11 s (bands at 29 k-points) to 43 s (bands at 340 k-points) on 16 vCPUs (AMD EPYC), summing to 85 s.", "Together these used 42 vCPU-minutes."]}}